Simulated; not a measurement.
{"formula": "Y2RhAuAl4", "space_group": "Amm2", "property": "plasma frequency and Fermi velocity", "method": {"name": "r²SCAN", "program": "The DFT code and BoltzTraP2 26.3.1", "known_error": "In our tests on 28 metals, its plasma frequencies missed the measured ones by 13% in the median and were mostly too high, most of all in the magnets Fe and FeSn, at 1.7 and 2.6 times the measured."}, "notes": ["BoltzTraP2 interpolated the bands from 228 irreducible k-points. The sums over the Fermi surface are at 300 K, without spin–orbit coupling. The plasma frequency is Drude's, unscreened. All electrons are taken to have one mean free path λ, which isn't calculated. Correlations that make electrons heavier are left out."], "structure": {"cell": {"a": 6.978, "b": 4.252, "c": 10.341}, "sites": [["Y", "2a", 0, 0, 0], ["Y", "2b", 0.5, 0, 0.1382], ["Rh", "2a", 0, 0, 0.2781], ["Au", "2b", 0.5, 0, 0.8547], ["Al", "4c", 0.1894, 0, 0.7138], ["Al", "4c", 0.2977, 0, 0.4202]], "relaxed_in": "r²SCAN", "starting_structure": "a calculated one from the Open Quantum Materials Database"}, "values": {"plasma_frequency_eV": 3.68, "rms_fermi_velocity_1e5_m_per_s": 5.14, "resistivity_times_mean_free_path_1e-16_ohm_m2": 20.3, "lowest_plasma_frequency_eV": 2.48, "highest_plasma_frequency_eV": 4.79, "resistivity_times_mean_free_path_along_best_axis_1e-16_ohm_m2": 12.4, "resistivity_times_mean_free_path_along_worst_axis_1e-16_ohm_m2": 41.2}, "ground_state": {"method": "r²SCAN", "program": "dft", "energy_above_hull_meV_per_atom": 48, "magnetic_order": "none"}, "notes_on_the_results": {"notes": ["The plasma frequency is 4.79 eV along b, 3.39 along c and 2.48 along a, with a root mean square of 3.68. On their own k-mesh, these sums have 0.38 states per eV and atom at the Fermi level.", "The resistivity times λ is 12.4 × 10⁻¹⁶ Ω m² along b, 23.2 along c and 41.2 along a, with a harmonic mean of 20.3."]}, "run_times": {"this_property": ["r²SCAN single point with band energies (8 atoms, 288 k-points, bands at 102 k-points): 17 s on 4 vCPUs (AMD EPYC).", "r²SCAN single point with band energies, 2 runs (8 atoms, 288 k-points): 11 s (bands at 320 k-points) and 12 s (bands at 228 k-points) on 16 vCPUs (AMD EPYC).", "BoltzTraP2, band interpolation and Boltzmann transport, 2 runs (8 atoms, 4 bands): 4 s (102 irreducible k-points) and 5 s (228 irreducible k-points) on 4 vCPUs (AMD EPYC).", "Together these used 7.9 vCPU-minutes."]}}